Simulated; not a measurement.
{"title": "Solution and diffusion of H in amorphous Pd₈₀Si₂₀", "host": "amorphous Pd₈₀Si₂₀", "guest": "H", "method": "Plane-wave PAW DFT in VASP 6.6.1, as means over periodic cells of 100 to 120 atoms that learned potentials quenched. The learned potential PET-MAD-S 1.6 mapped the guest's sites and hops. r²SCAN chose among them, and relaxed the lowest site and the highest saddle. PBEsol and RPBE are single points on those structures, scaled to their own volumes of the host, and may themselves prefer others. The searches, relaxations and vibrations used 400 eV, the k-point (¼, ¼, ¼), Gaussian smearing of 0.15 eV and, for most elements, cheaper PAW files. The final single points used 500 eV, a shifted 2×2×2 mesh and smearing of 0.1 eV, extrapolated to none, with the files H_GW, Si, Pd. Atoms were moved without spin. r²SCAN's final run was repeated from starting moments for the glass alone, and for another structure if that or a rough test of its own gained over 0.01 eV. The lower counts, and the other methods have no spin. r²SCAN favours moments, so a few μB in a cell needn't mean that the real glass is magnetic. The potential's own forces on the glass alone were subtracted from it, and we added weak springs against the glass's rearrangements, which it puts too low. Sites and tops were ranked by DFT's single points, less the potential's estimate of their further relaxation, and it also chose the steps of DFT's relaxations. The highest saddle was converged on DFT's forces, has a negative curvature along its mode, and was relaxed to both sides. The energies of the other sites and tops are r²SCAN's single points at structures that the potential relaxed, and so are too high, and can lie over the converged saddle. The chain's neighbours and jumps are all the potential's, and its sample of places is spread evenly over the potential's ranking.", "lab_check": "Its check against measurements missed. With zero-point terms, the main method's activation energies for H's hops in Pd–Si, Pd–Cu–Si and Fe–Ni–B were off by +32, +43 and −3%, or 26% on average, for a mark of 25% that was set beforehand. Four of those six measurements are of local hops, and against the two of long-range diffusion ours are about 50 and 80% too high. Near room temperature D was too low in all four glasses, by about 4 times (Fe–Ni–B), 30 (Pd–Si), several hundred or more (Ni–P) and 10⁵ (Ni–Zr, whose samples had less Zr and a few per cent of H). As effective barriers those are 34% too high on average, for the same mark, and their differences between the glasses were worse than a guess of none. In Pd–Si, r²SCAN's solution energy matched one that we derived from an isotherm, which is unsure by about 30%, while PBEsol's was 140% deeper and RPBE's about zero. The measured Fe–Ni glasses mostly had P or Mo too. A sample's H may fill its deepest sites, and against heavily loaded Ni–Zr and Ti–Ni our activation energies are about 70% higher.", "known_errors": "Six cells with H, O or F were repeated in r²SCAN in four ways: on a 3×3×3 mesh, at 600 eV with more exact PAW files, relaxed on the final settings, and in a second program (our DFT code). The activation energy of diffusion moved by at most 0.08 eV or 6%, and the solution energy by at most 0.03 eV or 14% for H, and 0.11 eV or 3% for O and F. The search can err by more. A harder map, from another seed, changed neither energy in three cells with H. In six with O or F it left the solution energy alone, and changed the activation energy by −7 to +3%, or once by −13% through a fall of the glass's own. In three with Cl it moved the solution energy by −0.9 to +0.2 eV (up to 70%), and the activation energy by −8 to +39%. Relaxing four more sites in DFT gave a lower total energy in 2 of 12 cells with O or F, by 8 and 24% of the activation energy, perhaps through falls of the glass's own. No other guest had these tests. They came before a further search, with the guest in each host atom's place, which a cell names if it had it. Between the cells of one glass, the activation energy of diffusion has a standard deviation of about 15%. The solution energy's is 0.06 eV for H in alloys and 0.2 eV in nitrides and carbides (of a typical 0.4 eV), 0.2 to 0.3 eV for N, O and F (about 10%), 0.3 to 0.4 eV for B, C and Cl (35 to 50%), and 0.2, 0.45 and 0.7 eV for He, S and Ar (about 20%). Br's is 0.7 eV, as large as its typical value. A smaller difference between two hosts may be chance.", "the_host": {"cells": "3 periodic cells with no surface, chosen from four or five for a low energy and no strong Bragg peak, though so small a cell can be partly ordered or demixed. Learned potentials quenched them from the melt (NEP89, under 1 GPa, at about 2 and 8 K/ps). The learned PET-MAD-S 1.6 annealed each briefly and kept whichever of 490 or more local disturbances, swaps of unlike atoms among them, lowered it, and r²SCAN relaxed it to about zero stress, in our DFT code, which also gave its density and modulus. Such a glass can still settle further, and a deposited film can be more porous, less pure or crystalline.", "atoms_in_a_cell": {"Pd": 80, "Si": 20}, "density_g_cm3": 10.2, "rough_bulk_modulus_GPa": 170.0}, "definitions": "The guest is one added, neutral atom in a cell of fixed size. No atom is taken out, so a slow reaction with the film could end lower. Its solution energy is that of the lowest site found, over the glass and one atom's share of H₂ gas, in the same method. The activation energy of permeation is that of the highest saddle on the lowest chain of hops found that repeats without end, in whichever direction is easiest, from the same zero, and can be negative. That of diffusion is the difference of the two. Both are for a dilute guest that has found the lowest site, with no pores, surfaces or other guests, and none of the three includes vibrations. A chain restores the glass once in each period, so any easier way that leaves it changed, as by trading places with its atoms, is missed. Sites at which the potential shows that the glass has had a fall of its own aren't used. Where DFT still finds that the glass's moves at the site or the saddle lower it without the guest, that energy counts from the lower glass. The guest's own damage can hide such a fall, and none is taken out of the total energies of the chain and the other places. Vibrations are the guest's own, harmonic, with the host held, and at the saddle the two highest count. All three can be real there, since the unstable mode also moves the host. A zero-point term is to be added to its energy. D can be off by several orders of magnitude, and by most when cold. It's the chain's mean squared jump times the quantum harmonic rate from the lowest site over the highest saddle, with no tunnelling, no other sites filled and no other saddles. Its mean over the cells is geometric. A partial volume comes from the rise in pressure and the host's rough bulk modulus, and so does the estimated change at a relaxed volume, which isn't included in any value. Neighbours are at most 15% farther than the nearest atom, or 28% once each distance is divided by the sum of the two covalent radii. atoms_near gives the x, y and z from the guest, in Å, of the atoms within 3.4 Å. Charges are Bader's.", "means_over_the_cells": {"solution_energy_eV": {"r²SCAN": -0.14, "PBEsol": -0.34, "RPBE": 0.01}, "activation_energy_of_permeation_eV": {"r²SCAN": 0.2, "PBEsol": 0.06, "RPBE": 0.32}, "activation_energy_of_diffusion_eV": {"r²SCAN": 0.34, "PBEsol": 0.4, "RPBE": 0.31}, "zero-point_terms_eV": {"r²SCAN": {"solution_energy": -0.01, "activation_energy_of_permeation": 0.03, "activation_energy_of_diffusion": 0.04}}, "log10_of_D_in_m²_per_s": {"25 °C": {"r²SCAN": -13.3, "PBEsol": -14.3, "RPBE": -12.7, "spread": 1.6}, "100 °C": {"r²SCAN": -12.0, "PBEsol": -12.8, "RPBE": -11.5, "spread": 1.3}, "400 °C": {"r²SCAN": -9.7, "PBEsol": -10.1, "RPBE": -9.4, "spread": 0.7}}, "log10_of_the_ideal_gas's_pressure_in_bar_that_half_fills_the_lowest_site": {"25 °C": {"r²SCAN": 0.1, "PBEsol": -6.6, "RPBE": 5.2, "spread": 11.8}, "100 °C": {"r²SCAN": 1.3, "PBEsol": -4.1, "RPBE": 5.4, "spread": 9.5}, "400 °C": {"r²SCAN": 3.4, "PBEsol": 0.5, "RPBE": 5.7, "spread": 5.2}}}, "methods_agree_on_the_sign_of": {"solution_energy": false, "activation_energy_of_permeation": true}, "methods'_spread_as_a_%_of_the_activation_energy_of_diffusion": 28, "by_cell": {"cell 1": {"search": "On the potential, 434 starts, 100 shakes of the lower sites and 170 rough paths gave sites at 91 places over 1 Å apart, and 30 saddles.", "solution_energy_eV": {"r²SCAN": -0.11, "PBEsol": -0.31, "RPBE": 0.05}, "activation_energy_of_permeation_eV": {"r²SCAN": 0.19, "PBEsol": 0.05, "RPBE": 0.31}, "activation_energy_of_diffusion_eV": {"r²SCAN": 0.3, "PBEsol": 0.36, "RPBE": 0.26}, "r²SCAN": {"lowest_site": {"neighbours_Å": "Pd 1.75, Pd 1.90, Pd 2.04, Pd 2.19, Pd 2.23", "charge_e": -0.09, "cell's_moment_μB": {"with_the_guest": 0.0, "glass_alone": 0.0}, "wavenumbers_per_cm": "337, 600, 936", "partial_volume_Å³": 2.6, "estimated_change_at_a_relaxed_volume_eV": -0.01, "host's_largest_move_Å": "Pd 0.08", "without_the_guest": "the glass relaxes back", "atoms_near": "Pd -0.23 1.10 -1.34; Pd 1.74 -0.76 -0.04; Pd -0.69 -1.55 -1.13; Pd -0.01 -0.64 2.09; Pd 0.93 1.75 1.00; Pd -2.19 0.66 0.88; Pd 1.46 -0.38 -2.77; Si 0.99 -3.18 -0.50"}, "highest_saddle": {"neighbours_Å": "Pd 1.70, Pd 1.70, Pd 1.70", "charge_e": -0.07, "cell's_moment_μB": {"with_the_guest": 0.0, "glass_alone": 0.0}, "wavenumbers_per_cm": "472i, 1390, 1518", "partial_volume_Å³": 4.7, "estimated_change_at_a_relaxed_volume_eV": -0.03, "host's_largest_move_Å": "Pd 0.12", "without_the_guest": "the glass relaxes back", "atoms_near": "Pd 0.20 1.19 1.19; Pd 1.28 -0.19 -1.10; Pd -1.35 -1.04 0.00; Pd 1.41 -2.02 0.81; Pd -1.20 0.39 -2.41; Pd 0.06 2.56 -1.18; Si -0.06 -1.81 -2.22; Pd -2.95 1.27 -0.47"}, "total_energies_over_the_lowest_site's_on_the_searches'_settings_eV": {"an_even_sample_of_the_places": [["5 Pd", 0.13], ["4 Pd", 0.09], ["4 Pd", 0.15], ["4 Pd", 0.27], ["4 Pd", 0.22], ["4 Pd", 0.2], ["4 Pd", 0.27], ["4 Pd", 0.37], ["3 Pd", 0.42], ["3 Pd", 0.52]], "one_period_of_the_chain": [{"from": "5 Pd", "site_eV": 0.16, "jump_Å": 1.9, "through": "3 Pd", "converged_saddle_eV": 0.29}, {"from": "4 Pd", "site_eV": 0.14, "jump_Å": 1.9, "through": "3 Pd", "top_eV": 0.2}, {"from": "4 Pd", "site_eV": 0.09, "jump_Å": 1.6, "through": "3 Pd", "top_eV": 0.25}, {"from": "4 Pd", "site_eV": 0.16, "jump_Å": 1.1, "through": "4 Pd", "top_eV": 0.19}, {"from": "4 Pd", "site_eV": 0.09, "jump_Å": 1.3, "through": "3 Pd", "top_eV": 0.16}, {"from": "4 Pd", "site_eV": 0.16, "jump_Å": 2.1, "through": "3 Pd", "top_eV": 0.27}, {"from": "6 Pd", "site_eV": 0.14, "jump_Å": 2.3, "through": "3 Pd", "top_eV": 0.16}, {"from": "5 Pd", "site_eV": 0.02, "jump_Å": 1.6, "through": "3 Pd", "top_eV": 0.15}, {"from": "4 Pd", "site_eV": 0.09, "jump_Å": 1.7, "through": "4 Pd", "top_eV": 0.21}, {"from": "4 Pd", "site_eV": 0.19, "jump_Å": 1.5, "through": "4 Pd", "top_eV": 0.23}, {"from": "4 Pd", "site_eV": 0.08, "jump_Å": 1.4, "through": "3 Pd", "top_eV": 0.08}, {"from": "3 Pd", "site_eV": 0.02, "jump_Å": 1.5, "saddle": "none on the potential"}, {"from": "5 Pd", "site_eV": 0.2, "jump_Å": 0.5, "saddle": "none on the potential"}, {"from": "4 Pd", "site_eV": 0.16, "jump_Å": 1.3, "through": "5 Pd", "top_eV": 0.19}, {"from": "4 Pd", "site_eV": 0.12, "jump_Å": 0.9, "through": "4 Pd", "top_eV": 0.12}, {"from": "4 Pd", "site_eV": 0.07, "jump_Å": 1.3, "saddle": "none on the potential"}, {"from": "4 Pd", "site_eV": 0.09, "jump_Å": 1.9, "saddle": "none on the potential"}, {"from": "5 Pd", "site_eV": 0.1, "jump_Å": 2.1, "through": "3 Pd", "top_eV": 0.2}, {"from": "3 Pd", "site_eV": 0.15, "jump_Å": 1.1, "through": "4 Pd", "top_eV": 0.26}, {"from": "4 Pd", "site_eV": 0.23, "jump_Å": 1.2, "through": "4 Pd", "top_eV": 0.24}, {"from": "4 Pd", "site_eV": 0.15, "jump_Å": 0.4, "saddle": "none on the potential"}, {"from": "5 Pd", "site_eV": 0.15, "jump_Å": 1.9, "through": "3 Pd", "top_eV": 0.27}]}}}, "cell 2": {"search": "On the potential, 441 starts, 100 shakes of the lower sites and 176 rough paths gave sites at 93 places over 1 Å apart, and 44 saddles. No saddles were found to join 1 of the paths that were refined, which count by their highest points.", "solution_energy_eV": {"r²SCAN": -0.16, "PBEsol": -0.38, "RPBE": -0.01}, "activation_energy_of_permeation_eV": {"r²SCAN": 0.2, "PBEsol": 0.04, "RPBE": 0.33}, "activation_energy_of_diffusion_eV": {"r²SCAN": 0.36, "PBEsol": 0.43, "RPBE": 0.33}, "r²SCAN": {"lowest_site": {"neighbours_Å": "Pd 1.76, Pd 1.94, Pd 1.96, Pd 2.05, Pd 2.15", "charge_e": -0.07, "cell's_moment_μB": {"with_the_guest": 0.0, "glass_alone": 0.0}, "wavenumbers_per_cm": "255, 533, 932", "partial_volume_Å³": 2.5, "estimated_change_at_a_relaxed_volume_eV": -0.01, "host's_largest_move_Å": "Pd 0.05", "without_the_guest": "the glass relaxes back", "atoms_near": "Pd 0.63 -1.60 0.36; Pd -1.18 -0.34 -1.50; Pd 0.67 1.63 0.86; Pd -1.59 -0.15 1.29; Pd 1.68 0.25 -1.32; Pd 0.82 -0.28 2.87; Pd 0.02 2.35 -1.91"}, "highest_saddle": {"neighbours_Å": "Pd 1.74, Pd 1.75, Pd 1.82", "charge_e": -0.08, "cell's_moment_μB": {"with_the_guest": 0.0, "glass_alone": 0.0}, "wavenumbers_per_cm": "260i, 999, 1350", "partial_volume_Å³": 4.0, "estimated_change_at_a_relaxed_volume_eV": -0.02, "host's_largest_move_Å": "Pd 0.16", "without_the_guest": "the glass relaxes back", "atoms_near": "Pd 1.24 1.22 -0.08; Pd -1.54 -0.17 0.83; Pd 0.37 -1.42 -1.07; Pd -1.03 1.03 -1.94; Pd 0.40 -2.00 1.69; Si -1.92 -2.07 -0.74; Si 1.30 1.15 -2.47; Pd -1.07 2.83 0.09; Si -0.18 -0.20 3.10; Pd 0.08 2.06 2.41; Pd 2.18 0.18 2.45; Pd 2.84 -1.61 0.47"}, "total_energies_over_the_lowest_site's_on_the_searches'_settings_eV": {"an_even_sample_of_the_places": [["5 Pd", 0.18], ["4 Pd", 0.16], ["4 Pd", 0.11], ["4 Pd", 0.15], ["4 Pd", 0.23], ["4 Pd", 0.27], ["3 Pd", 0.41], ["4 Pd", 0.45], ["4 Pd", 0.6], ["4 Pd", 0.87]], "one_period_of_the_chain": [{"from": "4 Pd", "site_eV": 0.19, "jump_Å": 2.8, "through": "3 Pd", "converged_saddle_eV": 0.36}, {"from": "4 Pd", "site_eV": 0.24, "jump_Å": 1.5, "through": "3 Pd", "top_eV": 0.28}, {"from": "5 Pd", "site_eV": 0.21, "jump_Å": 1.8, "through": "2 Pd", "top_eV": 0.33}, {"from": "3 Pd", "site_eV": 0.18, "jump_Å": 0.8, "through": "4 Pd", "top_eV": 0.22}, {"from": "3 Pd", "site_eV": 0.19, "jump_Å": 1.6, "through": "3 Pd", "top_eV": 0.31}, {"from": "4 Pd", "site_eV": 0.18, "jump_Å": 1.0, "through": "3 Pd", "top_eV": 0.2}, {"from": "4 Pd", "site_eV": 0.15, "jump_Å": 1.6, "through": "3 Pd", "top_eV": 0.22}, {"from": "5 Pd", "site_eV": 0.15, "jump_Å": 2.4, "through": "3 Pd", "rough_path's_top_eV": 0.23}, {"from": "4 Pd", "site_eV": 0.19, "jump_Å": 1.9, "through": "3 Pd", "top_eV": 0.23}, {"from": "4 Pd", "site_eV": 0.24, "jump_Å": 1.5, "through": "4 Pd", "top_eV": 0.25}, {"from": "4 Pd", "site_eV": 0.16, "jump_Å": 1.0, "through": "4 Pd", "top_eV": 0.2}, {"from": "4 Pd", "site_eV": 0.16, "jump_Å": 1.7, "through": "3 Pd", "top_eV": 0.28}, {"from": "5 Pd", "site_eV": 0.19, "jump_Å": 0.9, "through": "6 Pd", "top_eV": 0.24}, {"from": "4 Pd", "site_eV": 0.22, "jump_Å": 1.3, "through": "3 Pd", "top_eV": 0.21}, {"from": "4 Pd", "site_eV": 0.15, "jump_Å": 1.7, "through": "4 Pd", "top_eV": 0.3}, {"from": "4 Pd", "site_eV": 0.11, "jump_Å": 1.6, "through": "3 Pd", "top_eV": 0.2}]}}}, "cell 3": {"search": "On the potential, 450 starts, 100 shakes of the lower sites and 214 rough paths gave sites at 99 places over 1 Å apart, and 32 saddles. No saddles were found to join 3 of the paths that were refined, which count by their highest points.", "solution_energy_eV": {"r²SCAN": -0.15, "PBEsol": -0.33, "RPBE": -0.01}, "activation_energy_of_permeation_eV": {"r²SCAN": 0.22, "PBEsol": 0.1, "RPBE": 0.33}, "activation_energy_of_diffusion_eV": {"r²SCAN": 0.37, "PBEsol": 0.43, "RPBE": 0.33}, "r²SCAN": {"lowest_site": {"neighbours_Å": "Pd 1.78, Pd 1.81, Pd 1.85, Pd 1.87", "charge_e": -0.08, "cell's_moment_μB": {"with_the_guest": 0.0, "glass_alone": 0.0}, "wavenumbers_per_cm": "681, 851, 1114", "partial_volume_Å³": 3.7, "estimated_change_at_a_relaxed_volume_eV": -0.02, "host's_largest_move_Å": "Si 0.10", "without_the_guest": "the glass relaxes back", "atoms_near": "Pd 0.91 0.81 1.29; Pd -1.29 -1.06 0.70; Pd 0.62 -1.09 -1.36; Pd -0.76 1.35 -1.05; Si -2.66 -0.14 -1.08; Pd 2.31 1.83 -0.78; Pd 2.97 -1.15 0.12; Si 2.00 0.40 -2.58; Pd -1.28 0.63 2.97; Pd -1.09 2.89 1.42"}, "highest_saddle": {"neighbours_Å": "Pd 1.70, Pd 1.71, Pd 1.81", "charge_e": -0.1, "cell's_moment_μB": {"with_the_guest": 0.0, "glass_alone": 0.0}, "wavenumbers_per_cm": "560i, 1209, 1490", "partial_volume_Å³": 4.8, "estimated_change_at_a_relaxed_volume_eV": -0.03, "host's_largest_move_Å": "Pd 0.16", "without_the_guest": "the glass relaxes back", "atoms_near": "Pd 0.39 1.62 -0.34; Pd -1.57 -0.55 0.41; Pd 1.43 -1.11 -0.10; Pd 0.78 0.23 2.21; Pd 0.03 -0.53 -2.50; Pd -0.52 -2.74 -0.84; Pd -0.03 -2.51 2.01; Pd 2.74 0.86 -1.53; Pd -2.06 1.17 -2.24; Pd -2.43 2.14 0.49"}, "total_energies_over_the_lowest_site's_on_the_searches'_settings_eV": {"an_even_sample_of_the_places": [["6 Pd", 0.05], ["4 Pd", 0.07], ["3 Pd", 0.23], ["4 Pd", 0.18], ["4 Pd", 0.33], ["4 Pd", 0.32], ["4 Pd", 0.43], ["3 Pd", 0.47], ["4 Pd", 0.58], ["3 Pd", 0.68]], "one_period_of_the_chain": [{"from": "4 Pd", "site_eV": 0.2, "jump_Å": 1.6, "through": "3 Pd", "converged_saddle_eV": 0.33}, {"from": "4 Pd", "site_eV": 0.07, "jump_Å": 1.4, "through": "3 Pd", "top_eV": 0.15}, {"from": "4 Pd", "site_eV": 0.11, "jump_Å": 1.0, "through": "4 Pd", "top_eV": 0.16}, {"from": "4 Pd", "site_eV": 0.13, "jump_Å": 2.3, "through": "3 Pd", "rough_path's_top_eV": 0.11}, {"from": "4 Pd", "site_eV": 0.06, "jump_Å": 0.6, "through": "5 Pd", "top_eV": 0.07}, {"from": "4 Pd", "site_eV": 0.06, "jump_Å": 2.6, "through": "3 Pd", "rough_path's_top_eV": 0.22}, {"from": "4 Pd", "site_eV": 0.1, "jump_Å": 1.2, "through": "4 Pd", "top_eV": 0.13}, {"from": "4 Pd", "site_eV": 0.11, "jump_Å": 2.5, "through": "4 Pd", "top_eV": 0.18}, {"from": "4 Pd", "site_eV": 0.06, "jump_Å": 1.0, "through": "4 Pd", "top_eV": 0.08}, {"from": "4 Pd", "site_eV": 0.06, "jump_Å": 1.4, "through": "5 Pd", "top_eV": 0.07}, {"from": "3 Pd", "site_eV": 0.02, "jump_Å": 0.8, "through": "5 Pd", "top_eV": 0.06}, {"from": "3 Pd", "site_eV": 0.05, "jump_Å": 2.1, "through": "6 Pd", "top_eV": 0.28}, {"from": "3 Pd", "site_eV": 0.23, "jump_Å": 1.9, "through": "3 Pd", "top_eV": 0.33}, {"from": "4 Pd", "site_eV": 0.23, "jump_Å": 1.3, "saddle": "none on the potential"}, {"from": "4 Pd", "site_eV": 0.07, "jump_Å": 1.0, "through": "4 Pd", "top_eV": 0.16}, {"from": "4 Pd", "site_eV": 0.13, "jump_Å": 1.5, "through": "3 Pd", "top_eV": 0.18}, {"from": "6 Pd", "site_eV": 0.15, "jump_Å": 1.2, "saddle": "none on the potential"}]}}}}, "run_times": ["r²SCAN relaxation of the glass alone, in VASP, 3 runs (100 atoms): 320 to 612 s each on 16 vCPUs (Intel Xeon).", "a map of the guest's sites and hops on the learned potential PET-MAD-S 1.6, 3 runs (101 atoms): 1,322 to 2,936 s each on 32 vCPUs (AMD EPYC, Intel Xeon).", "r²SCAN single points, relaxations and vibrations at the guest's sites, in VASP, 3 runs (101 atoms): 1,626 to 3,717 s each on 32 vCPUs (AMD EPYC, Intel Xeon).", "final r²SCAN single point without spin, in VASP, 9 runs (100 to 101 atoms): 530 to 1,574 s each on 32 vCPUs (AMD EPYC, Intel Xeon).", "final r²SCAN single point with spin, in VASP, 3 runs (100 atoms): 1,139 to 2,245 s each on 32 vCPUs (AMD EPYC, Intel Xeon).", "r²SCAN single points with and without spin, in VASP, 6 runs (101 atoms): 473 to 877 s each on 16 vCPUs (AMD EPYC, Intel Xeon).", "final PBEsol single point without spin, in VASP, 9 runs (100 to 101 atoms): 223 to 321 s each on 32 vCPUs (AMD EPYC, Intel Xeon).", "final RPBE single point without spin, in VASP, 9 runs (100 to 101 atoms): 308 to 450 s each on 32 vCPUs (AMD EPYC, Intel Xeon).", "r²SCAN relaxation of the glass with its guest taken out, in VASP, 6 runs (100 atoms): 360 to 1,178 s each on 16 vCPUs (AMD EPYC, Intel Xeon).", "r²SCAN single points, saddles and vibrations along the guest's chains of hops, in VASP, 3 runs (101 atoms): 3,497 to 5,996 s each on 32 vCPUs (AMD EPYC, Intel Xeon).", "r²SCAN single points of the guest's gas or crystal, in VASP (2 atoms): 302 s on 16 vCPUs (AMD EPYC).", "PBEsol single points of the guest's gas or crystal, in VASP (2 atoms): 202 s on 16 vCPUs (AMD EPYC).", "RPBE single points of the guest's gas or crystal, in VASP (2 atoms): 217 s on 16 vCPUs (AMD EPYC)."]}